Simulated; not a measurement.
{"formula": "Rb2Cu3F8", "space_group": "C2/m", "property": "magnetic ground state among collinear orders", "method": {"name": "r²SCAN+U (U = 3 eV on Cu)", "program": "dft", "known_error": "It can choose the wrong order, or give one to a crystal that really has none, and on three antiferromagnets of divalent Cu in our tests, r²SCAN with a U made the strongest coupling 1.3 to 1.9 times the measured one. Its competing phases and elements may have used any of our builds. Put on one zero, their energies agreed within 0.13 meV per atom in nine of ten, but about one magnetic run in fifty ended in another state."}, "notes": ["The moments are spins alone, and a site's is that within a sphere whose radius is about 0.4 of its atom's shortest bond.", "A label such as Cu1 counts that element's sites, in the structure's order.", "In our tests on five chlorides and bromides, the gap in r²SCAN with a U was up to 1.5 eV too narrow. We have tested no fluoride, whose gap may be several eV too narrow."], "caution": "Some of these results are doubtful; see the notes after them.", "values": {"magnetic_order": "ferromagnetic", "kind_of_order_is_decided_in_this_method": false, "net_moment_μB_per_formula_unit": 3.0, "magnetisation_T": 0.16, "site_moments_μB": {"Cu1": 0.77, "Cu2": 0.82, "F1": 0.08, "F2": 0.09, "F3": 0.05}, "list_of_orders": [{"order": "spins opposed in half of the Cu2–Cu2 pairs at 2.96 Å, none of the Cu1–Cu2 pairs at 3.38 Å, half of the Cu2–Cu2 pairs at 6.14 Å and half of the Cu1–Cu2 pairs at 6.23 Å", "energy_meV_per_magnetic_atom": -0.1}, {"order": "spins opposed in none of the Cu2–Cu2 pairs at 2.96 Å, none of the Cu1–Cu2 pairs at 3.38 Å, all of the Cu2–Cu2 pairs at 6.14 Å and all of the Cu1–Cu2 pairs at 6.23 Å", "energy_meV_per_magnetic_atom": 0.0}, {"order": "parallel spins", "energy_meV_per_magnetic_atom": 0}, {"order": "spins opposed in all of the Cu2–Cu2 pairs at 2.96 Å, half of the Cu1–Cu2 pairs at 3.38 Å, all of the Cu2–Cu2 pairs at 6.14 Å and half of the Cu1–Cu2 pairs at 6.23 Å", "energy_meV_per_magnetic_atom": 1.2}]}, "structure": {"cell": {"a": 12.28, "b": 5.911, "c": 6.072, "beta": 105.91}, "sites": [["Rb", "4i", 0.2818, 0, 0.8269], ["Cu", "2a", 0, 0, 0], ["Cu", "4h", 0, 0.2506, 0.5], ["F", "4i", 0.0955, 0, 0.4467], ["F", "4i", 0.3986, 0, 0.5114], ["F", "8j", 0.078, 0.221, 0.876]], "relaxed_in": "r²SCAN+U (U = 3 eV on Cu)", "starting_structure": "a calculated one from the Alexandria database"}, "ground_state": {"method": "r²SCAN+U", "program": "dft", "energy_above_hull_meV_per_atom": 66}, "notes_on_the_results": {"notes": ["By their coarse meshes of k-points, the list's energies can be several meV off.", "The magnetic order is undecided, since the lowest states are too close to rank with confidence. One of them has opposed spins and no net moment, and the values are for another.", "No state is clearly lower than this one, of those found from 15 collinear starts. The list's distances and energies, per Cu, are from rougher runs with fewer k-points, on the structure relaxed from parallel spins. With the full k-points, and relaxed only where that promised a gain, the best other state lies 0.1 meV per Cu lower. That is so slight that parallel spins are shown by convention. The gap depends on the order: in r²SCAN+U and on the same k-points, another state, with opposed spins and no net moment, has a gap that is 0.05 eV wider. In the rougher runs, an opposed order at +0.7 meV per Cu has a gap in r²SCAN+U that is 0.20 eV narrower than parallel spins'. The list leaves out further states, from +0.3 up.", "The electrons with a U may settle in several states, and this is the lowest that a search found in this cell."]}}